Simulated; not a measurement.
{"formula": "Rb2PdI6", "space_group": "Fm-3m", "property": "shifts of the vibrations at Γ with pressure", "method": {"name": "harmonic modes at Γ, from force constants by displacements in r²SCAN+rVV10, in cells with 2% less and more volume, with the shape and atoms relaxed", "program": "The DFT code, with our own scripts for the modes and their slopes", "known_error": "In our only test on a metal, Sb, the slope was nearly twice the measured one, while in 14 insulators without moments, half of 62 measured slopes, all under 10 cm⁻¹ per GPa, were met within 0.4."}, "notes": ["A Grüneisen parameter is −d ln ν/d ln V, and a slope is that times the frequency over the bulk modulus, both at zero pressure and 0 K.", "A line whose frequency is imaginary or zero is given no shift.", "Under 50 cm⁻¹ neither a Grüneisen parameter nor a slope counts as a value, since a small error in the forces can change them much.", "In our tests, two codes' Grüneisen parameters differed by up to 0.15 for lines above 170 cm⁻¹, and mostly by up to 0.4 for those from 90 to 150, and none under 90 was compared. For a line near 90 cm⁻¹ that pressure softens fast, they were −5.9 and −4.4.", "In our tests on 20 non-magnetic metals in r²SCAN, 1.5 times the k-points along each axis changed the highest line's Grüneisen parameter by 3% or less in 18, and by 10 and 14% in the other two.", "A negative frequency is an imaginary one.", "The k-points can move a metal's low modes far: in our tests a denser mesh raised one by half in one metal, and made a large imaginary one real in another.", "The values leave out spin–orbit coupling."], "caution": "Some of these results are doubtful; see the notes after them.", "structure": {"cell": {"a": 11.13}, "sites": [["Rb", "8c", 0.25, 0.25, 0.25], ["Pd", "4a", 0, 0, 0], ["I", "24e", 0.2423, 0, 0]], "relaxed_in": "r²SCAN+rVV10", "starting_structure": "a measured one from the Crystallography Open Database"}, "values": {"highest_mode_slope_cm-1_per_GPa": 4.8, "highest_mode_gruneisen_parameter": 0.39, "least_gruneisen_parameter_of_modes_from_50_cm-1": 0.3, "modes": [{"frequency_cm-1": -16, "symmetry": "T1g", "allowed_in": "neither Raman nor infrared", "gruneisen_parameter": null, "slope_cm-1_per_GPa": null, "kinetic_energy_and_motion": "I 100%; turns PdI₆ groups"}, {"frequency_cm-1": 47, "symmetry": "T2g", "allowed_in": "Raman", "gruneisen_parameter": null, "slope_cm-1_per_GPa": null, "kinetic_energy_and_motion": "Rb 87%"}, {"frequency_cm-1": 52, "symmetry": "T1u", "allowed_in": "infrared", "gruneisen_parameter": 2.7, "slope_cm-1_per_GPa": 8.5, "kinetic_energy_and_motion": "Rb 80%, I 16%"}, {"frequency_cm-1": 56, "symmetry": "T2u", "allowed_in": "neither Raman nor infrared", "gruneisen_parameter": 0.9, "slope_cm-1_per_GPa": 3.0, "kinetic_energy_and_motion": "I 100%; bends PdI₆ groups"}, {"frequency_cm-1": 78, "symmetry": "T2g", "allowed_in": "Raman", "gruneisen_parameter": 1.6, "slope_cm-1_per_GPa": 7.5, "kinetic_energy_and_motion": "I 87%; bends PdI₆ groups"}, {"frequency_cm-1": 89, "symmetry": "T1u", "allowed_in": "infrared", "gruneisen_parameter": 0.8, "slope_cm-1_per_GPa": 4.1, "kinetic_energy_and_motion": "I 89%; bends PdI₆ groups"}, {"frequency_cm-1": 113, "symmetry": "Eg", "allowed_in": "Raman", "gruneisen_parameter": 0.3, "slope_cm-1_per_GPa": 2.3, "kinetic_energy_and_motion": "I 100%; stretches Pd–I antisymmetrically"}, {"frequency_cm-1": 139, "symmetry": "A1g", "allowed_in": "Raman", "gruneisen_parameter": 0.8, "slope_cm-1_per_GPa": 7.2, "kinetic_energy_and_motion": "I 100%; stretches Pd–I symmetrically"}, {"frequency_cm-1": 203, "symmetry": "T1u", "allowed_in": "infrared", "gruneisen_parameter": 0.39, "slope_cm-1_per_GPa": 4.8, "kinetic_energy_and_motion": "Pd 78%, I 22%; stretches Pd–I antisymmetrically"}], "bulk_modulus_GPa": 16}, "ground_state": {"method": "r²SCAN+rVV10", "program": "dft", "energy_above_hull_meV_per_atom": 0, "magnetic_order": "none"}, "notes_on_the_results": {"notes": ["If it's really a metal, free electrons largely hide the infrared lines.", "The lowest frequency is too near zero to tell whether the crystal would distort, since for such a vibration a real one under 20 cm⁻¹ can't be told from an imaginary one.", "Its harmonic spectrum, by frozen waves, has a mode of 14i cm⁻¹ at Γ, so the crystal may distort at 0 K, and all of this is for the undistorted structure.", "The remaining notes are on the crystal's structure and ground state.", "The ground state's bands, in r²SCAN+rVV10, touch or overlap only slightly, and that functional can close a real gap.", "Spin–orbit coupling takes the ground state's density of states at the Fermi level from 0.16 to 0.08 per eV per atom."]}, "run_times": {"this_property": ["r²SCAN+rVV10 relaxation in a fixed cell, 3 runs (9 atoms, 7×7×7 k-mesh): from 10 s (3 steps) to 12 s (1 step) on 16 vCPUs (Intel Xeon), summing to 32 s.", "r²SCAN+rVV10 finite-difference Γ-point phonons with their ground state, 3 runs (9 atoms, 7×7×7 k-mesh): 2.5 to 4.8 min each on 16 vCPUs, summing to 10 min.", "Together these used 2.8 vCPU-hours."]}}